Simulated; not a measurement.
{"formula": "NaBa3RhO6", "space_group": "R-3c", "property": "magnetic moments under pressure", "method": {"name": "r²SCAN, from cells of slightly less and more volume with the shape and atoms relaxed, at 0 K", "program": "dft", "known_error": "In our tests of r²SCAN on three strongly magnetic metals, the net moment's fall with pressure was within 12% of the measured one in two of them, but three times too small in YFe₂, and in 29 crystals whose d ln m/d ln V was 1 or more, another meta-GGA found no magnetic order in half, and typically differed by a factor of two in the rest."}, "notes": ["The remaining notes are on the crystal's structure and ground state.", "Without a U, r²SCAN can turn an insulating oxide or halide with moments into a metal.", "r²SCAN can give a metal moments that are too large, or that the real one lacks, and can choose the wrong order."], "caution": "The crystal's structure or ground state is in some doubt; see the notes after the results.", "structure": {"cell": {"a": 10.116, "c": 11.875}, "sites": [["Na", "6a", 0, 0, 0.25], ["Ba", "18e", 0.3582, 0, 0.25], ["Rh", "6b", 0, 0, 0], ["O", "36f", 0.0173, 0.1674, 0.4012]], "relaxed_in": "r²SCAN", "starting_structure": "a calculated one from the Open Quantum Materials Database"}, "values": {"log_moment_slope_with_log_volume": 0.08, "hydrostatic_bulk_modulus_GPa": 90.9}, "ground_state": {"method": "r²SCAN", "program": "dft", "energy_above_hull_meV_per_atom": 0, "magnetic_order": "ferromagnetic"}, "notes_on_the_results": {"notes": ["With 2% less and more volume (steps of 0.02 in ln V), and the shape and atoms relaxed, in the same magnetic order, the pressure changes by +1.91 and −1.73 GPa, which is a bulk modulus of 90.9 GPa. Each 1% of volume changes a by 0.29% and c by 0.41%.", "The integral of the spin density's size, which is 0.19 μB per atom, changes by −0.16% when squeezed and by +0.17% when stretched, so d ln m/d ln V is 0.08. The net moment doesn't change.", "The remaining notes are on the crystal's structure and ground state.", "A distortion to a lower symmetry strains the crystal by up to 0.4% and shifts atoms by up to 0.05 Å, which is averaged out in the structure that is given.", "The ground state leaves out spin–orbit coupling, which is strong on Rh, and can change or remove the moments, and with them the order and any gap."]}, "run_times": {"this_property": ["r²SCAN relaxation in a fixed cell, 7 runs (44 atoms, 144 k-points, spin-polarised): from 2.1 min (5 steps) to 8.6 min (6 steps) on 16 vCPUs, summing to 31 min."]}}